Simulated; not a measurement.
{"formula": "CuInGeSe4", "space_group": "I-4", "property": "point defect", "of": {"defect": "Mg on Cu's site"}, "method": {"name": "r²SCAN+rVV10 supercell at one k-point, searched from several starting structures in PBEsol, corrected for its size, and set against HSE06's band edges", "program": "VASP 6.6.1, with our DFT code for the band edges and the permittivity, and pydefect 0.10.1 for the correction", "known_error": "Twenty donors' levels were 0.15 eV from measured ones on average, but the seven deeper than 0.1 eV were 0.4 off and the worst 1.4; formation energies were 0.5 eV off for Schottky and Frenkel pairs, nearly all in halides, and a like calculation of neutral oxygen vacancies was 0.8 eV off."}, "notes": ["Charges from +1 to −1 were calculated, in a supercell of 56 atoms whose images lie 11.5 Å apart. There, at one mean-value k-point, away from Γ, VASP relaxed nine defect structures with PBEsol, and then, with r²SCAN+rVV10, the best at each charge that the defect held. A relaxation stops, often at its first step in the second functional, once it is predicted to gain under 4 meV more in the first or 8 meV in the second, and that gain is counted. One that runs out of steps may have up to 50 meV left. The size correction (after Kumagai and Oba) uses a static permittivity of 10.7 to 11.8 by axis.", "This Mg has its usual valence at a charge of +1, so at −1 the last electrons may be trapped on the host's atoms beside it, or lie in its own 3s shell. Only the nearest neighbours are listed, so longer bonds may be left out.", "The remaining notes are on the crystal's structure and ground state.", "r²SCAN+rVV10 puts Cu's and Ag's filled d levels too high, so such a compound's gap is typically 0.6 to 1.1 eV too narrow, and can close."], "caution": "Some of these results are doubtful; see the notes after them.", "values": {"host_band_gap_eV": 1.74, "stable_charges": [1, -1], "transition_levels": [{"charges": "+1/-1", "above_valence_band_eV": 1.44, "below_conduction_band_eV": 0.3}], "formation_energy_with_fermi_level_at_valence_band_top_eV": {"+1": -0.17, "0": 1.42, "-1": 2.71}, "formation_energy_with_fermi_level_in_mid_gap_eV": 0.7, "growth_for_these_energies": {"favours_the_defect": "most", "chemical_potentials_from_elements_at_0_K_eV": {"Mg": -2.85, "Cu": -0.39}, "in_equilibrium_with": ["solid Cu₃GeSe₄ from OQMD", "solid InGeSe₃ from OQMD", "solid Mg₂GeSe₄ from the Materials Project", "solid MgIn₂Se₄ from the Materials Project"]}, "capture_of_a_carrier": {"charge_before": -1, "captures": "hole", "zero_phonon_line_eV": 1.29, "relaxation_energy_eV": 0.48, "mean_phonon_energy_meV": 14, "huang_rhys_factor": 34.9, "classical_barrier_to_nonradiative_capture_eV": 0.34, "emission_peak_if_radiative_eV": 0.81, "emission_width_at_300_K_eV": 0.37}}, "structure": {"cell": {"a": 5.744, "c": 10.655}, "sites": [["Cu", "2a", 0, 0, 0], ["In", "2b", 0, 0, 0.5], ["Ge", "2c", 0, 0.5, 0.25], ["Se", "8g", 0.2372, 0.232, 0.137]], "relaxed_in": "r²SCAN+rVV10", "starting_structure": "a calculated one from the Materials Project"}, "ground_state": {"method": "r²SCAN+rVV10", "program": "our DFT code", "energy_above_hull_meV_per_atom": 0, "magnetic_order": "none"}, "notes_on_the_results": {"notes": ["Aligned by the mean electrostatic potential, HSE06's valence-band top lies 0.46 eV below r²SCAN+rVV10's, and its conduction-band bottom 0.23 eV above r²SCAN+rVV10's, whose gap is 1.05 eV with the supercell's settings. Unless it is said below, a deep level stays put while those edges move, so its depth changes by that edge's shift.", "The level (+1/−1) takes more than one electron at once (negative U), and there the charge 0 lies 0.15 eV higher.", "At a charge of +1, it has 4 Se at 2.55 Å, where Cu had 4 Se at 2.40 Å. At a charge of −1, it has 4 Se at 2.52 to 2.57 Å, where Cu had 4 Se at 2.40 Å.", "At a charge of −1 the defect can capture a hole from the valence-band top, which frees 1.29 eV. The atoms then move, by 6.2 amu^½ Å in mass-weighted distance, and give 0.48 eV to phonons, so the emission peaks at 0.81 eV. Of that relaxation, 0.03 eV is the correction for the cell's size, mostly for the ions' polarisation beyond it. The motion and its forces are only those within the cell. By the forces that set off that motion, the phonons' mean energy is 14 meV, and so the Huang–Rhys factor is 35. That makes the band 0.19 eV wide at half its height in the cold, and 0.37 eV at 300 K. The two states' parabolas cross 0.34 eV up, which is the classical barrier to capture without light. Any error in HSE06's gap passes into these energies. This capture is at the level (0/−1), 1.29 eV above the valence-band top and 0.45 eV below the conduction-band bottom. That isn't among the levels above, since the state at a charge of 0 misses being stable by 0.15 eV where it comes nearest. In that state, with one unpaired electron and 55% of the atoms' spin on one Ge and three Se, it has 4 Se at 2.53 to 2.56 Å, where Cu had 4 Se at 2.40 Å. Stiff modes rule the phonons' mean energy, so the Huang–Rhys factor is a lower bound. In our tests in GaN, this method's emission peaks were 0.15 to 0.9 eV too low.", "With the Fermi level less than 0.17 eV above the valence-band top its energy is below zero, so it would form until it had pushed the Fermi level back.", "Another form of this crystal is 2 meV per atom lower, so this one may be unstable to a distortion that this supercell can't hold."]}, "run_times": {"this_property": ["Our DFT code, r²SCAN single point, 2 runs (7 atoms): 8 s (4×4×4 k-mesh) and 12 s (245 k-points) on 4 vCPUs (AMD EPYC).", "Our DFT code, r²SCAN single point with band energies, 3 runs (7 atoms): from 7 s (4×4×4 k-mesh, bands at 3 k-points) to 14 s (4×4×4 k-mesh, bands at 62 k-points) on 4 vCPUs (AMD EPYC), summing to 28 s.", "Our DFT code, HSE06 single point with band energies (7 atoms, 5×5×5 k-mesh, bands at 2 k-points): 84 s on 16 vCPUs (AMD EPYC).", "Our DFT code, r²SCAN DFPT Γ-point phonons, permittivity and Born charges with their ground state (7 atoms, 128 k-points, 9×9×9 k-mesh for the density and further k-points of its own for the field's response): 6.8 min on 4 vCPUs (Intel Xeon 6975P-C).", "pydefect, finite-size charge corrections, 10 runs: 2 to 3 s each on 4 vCPUs (AMD EPYC), summing to 25 s.", "Its runs, timed or not, include those on the perfect crystal, and any on an element, but not those behind its hull of competing phases."]}}